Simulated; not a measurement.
{"formula": "BiB2O4F", "space_group": "P3_2", "property": "Seebeck coefficient against doping and temperature", "of": {"carriers": "electrons"}, "method": {"name": "Boltzmann equation at a constant relaxation time, on HSE06's bands with spin–orbit coupling, as our own script fitted them to its levels and r²SCAN's", "program": "The DFT code and BoltzTraP2 26.3.1"}, "notes": ["BoltzTraP2 interpolated the bands from 135 k-points that symmetry leaves distinct, and misses further points near the edges by about 2 meV.", "Each mass is that of one parabolic band with as many electrons and the same conductivity or Seebeck coefficient.", "The values without an axis are for grains of all orientations side by side.", "While one sign of carrier conducts, the coefficient depends on how the relaxation time changes with energy, and not on its length. The second set of values has scattering in proportion to the density of states, which in doped crystals missed measurements by more, nearly always falling short, and sometimes had the wrong sign.", "The highest power factor is sought among the dopings of 10¹⁷ to 10²¹ per cm³ that give the coefficient the carriers' own sign, and leave the Fermi level within 0.5 eV of the gap.", "Doping only moves the Fermi level in the static crystal's bands, which is crude at 10²¹ per cm³. Phonon drag and polarons are left out, and whether the crystal can be so doped or so heated isn't calculated.", "The remaining notes are on the crystal's structure and ground state.", "With spin–orbit coupling a gap in r²SCAN is usually too narrow, so it needn't be nearer the real one than the gap without."], "caution": "Some of these results are doubtful; see the notes after them.", "structure": {"cell": {"a": 6.722, "c": 6.47}, "sites": [["Bi", "3a", 0.0393, 0.4331, 0], ["B", "3a", 0.017, 0.3965, 0.4506], ["B", "3a", 0.0237, 0.9035, 0.0018], ["O", "3a", 0.0375, 0.0946, 0.886], ["O", "3a", 0.149, 0.5914, 0.3149], ["O", "3a", 0.1529, 0.3528, 0.6007], ["O", "3a", 0.3108, 0.1089, 0.6404], ["F", "3a", 0.5763, 0.1445, 0.9025]], "relaxed_in": "r²SCAN", "starting_structure": "a measured one from the Crystallography Open Database"}, "values": {"net_doping_per_cm3": [1e+18, 1e+19, 1e+20, 1e+21], "seebeck_coefficient_microvolt_per_K": {"300 K": [-685, -487, -289, -97], "600 K": [-744, -545, -347, -150], "900 K": [-777, -578, -380, -182]}, "seebeck_coefficient_with_scattering_by_density_of_states_microvolt_per_K": {"300 K": [-648, -450, -254, -71], "600 K": [-725, -526, -329, -139], "900 K": [-772, -573, -375, -183]}, "seebeck_coefficient_by_axis_microvolt_per_K": {"a": {"300 K": [-694, -496, -299, -110], "600 K": [-751, -553, -354, -156], "900 K": [-776, -577, -379, -178]}, "c": {"300 K": [-672, -473, -274, -74], "600 K": [-729, -531, -333, -137], "900 K": [-778, -580, -382, -191]}}, "conductivity_over_relaxation_time_1e18_per_ohm_m_s": {"300 K": [0.0064, 0.064, 0.62, 4.7], "600 K": [0.004, 0.04, 0.39, 3.3], "900 K": [0.0029, 0.029, 0.29, 2.5]}, "conductivity_over_relaxation_time_by_axis_1e18_per_ohm_m_s": {"a": {"300 K": [0.0057, 0.057, 0.56, 4.5], "600 K": [0.0039, 0.038, 0.38, 3.3], "900 K": [0.0029, 0.029, 0.29, 2.5]}, "c": {"300 K": [0.0077, 0.076, 0.74, 5.0], "600 K": [0.0042, 0.042, 0.41, 3.2], "900 K": [0.003, 0.03, 0.29, 2.5]}}, "fermi_level_above_the_conduction_band_bottom_eV": {"300 K": [-0.16, -0.1, -0.03, 0.04], "600 K": [-0.36, -0.24, -0.12, 0.01], "900 K": [-0.58, -0.41, -0.23, -0.03]}, "conductivity_mass_in_electron_masses": {"300 K": [4.4, 4.4, 4.6, 6.0], "600 K": [7.1, 7.1, 7.3, 8.6], "900 K": [9.7, 9.7, 9.8, 11]}, "seebeck_mass_in_electron_masses": {"300 K": [4.4, 4.4, 4.3, 3.5], "600 K": [3.5, 3.5, 3.4, 3.0], "900 K": [3.0, 3.0, 3.0, 2.7]}, "highest_power_factor_over_relaxation_time_1e10_W_per_m_K2_s": {"300 K": 6.7, "600 K": 7.9, "900 K": 8.4}, "doping_at_that_power_factor_per_cm3": {"300 K": 3e+20, "600 K": 6e+20, "900 K": 9e+20}, "seebeck_coefficient_at_that_power_factor_microvolt_per_K": {"300 K": -188, "600 K": -192, "900 K": -195}, "gap_of_these_bands_eV": 5.02}, "ground_state": {"method": "r²SCAN", "program": "dft", "energy_above_hull_meV_per_atom": 0, "magnetic_order": "none"}, "notes_on_the_results": {"notes": ["The bands are r²SCAN's, corrected by a fit to HSE06's own levels at 48 k-points. Near the edges the fit misses a point that is left out of it by about 9 meV, on average.", "The bands have a gap of 5.02 eV, against a gap of 4.07 eV in r²SCAN with spin–orbit coupling.", "Within 0.3 eV of their bottom, the conduction bands have minima at a point near k = (0.07, 0.4, 0.32) (6 valleys, with one spin). Here k is in the reciprocal axes of the conventional cell. Valleys with a barrier of under 15 meV between them count as one. Where the coupling parts the spins, a valley that is named for a point may lie beside it.", "The remaining notes are on the crystal's structure and ground state.", "Without spin–orbit coupling, a wide gap in r²SCAN of an oxide of Bi is typically within about 10% of the measured edge of absorption."], "on_the_method": {"known_error": "In our only tests with gaps over 1 eV in r²SCAN, on three oxides and TiCoSb, whose gaps reach 2.2 eV, it fell short of all 14 measured coefficients, typically by a third."}}, "run_times": {"this_property": ["r²SCAN+SOC single point with band energies, 6 runs (24 atoms, 4×4×4 k-mesh): from 26 s (bands at 9 k-points) to 79 s (bands at 74 k-points) on 16 vCPUs (AMD EPYC), summing to 4.5 min.", "Gaussian-process model of a hybrid's correction to the bands, 4 runs: 1 to 4 s each on 4 vCPUs (AMD EPYC), summing to 8 s.", "HSE06+SOC single point with band energies, 4 runs (24 atoms, 18 k-points, light settings): from 4.4 min (bands at 9 k-points) to 6.4 min (bands at 12 k-points) on 16 vCPUs (AMD EPYC), summing to 23 min.", "BoltzTraP2, band interpolation and Boltzmann transport (24 atoms, 24 bands, 135 irreducible k-points): 8 s on 4 vCPUs (AMD EPYC).", "BoltzTraP2, band interpolation and search for valleys (24 atoms, 24 bands, 135 irreducible k-points): 4 s on 4 vCPUs (AMD EPYC).", "Together these used 7.3 vCPU-hours."]}}